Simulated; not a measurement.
{"formula": "AgGaS2", "space_group": "I-42d", "property": "large polarons", "method": {"name": "r²SCAN, by Fröhlich's model and Feynman's solution of it, from the band masses, the Born charges and the vibrations at Γ", "program": "dft", "known_error": "In our tests on six simple semiconductors and halides, the electrons' coupling lay within 20% of the value that follows from measurements in five (listed by Devreese, arXiv:cond-mat/0004497) and was half of it in CuCl (whose measured phonon we took from memory), and holes, edges of d or f bands and compounds of Pb, Bi or Po weren't tested."}, "notes": ["Masses are in electron masses, at the polar phonons' energy from each band edge, and α is the Fröhlich coupling. The model leaves out short-range forces, which can trap a carrier whatever its α.", "The remaining notes are on the crystal's structure and ground state.", "r²SCAN puts Cu's and Ag's filled d levels too high, so such a compound's gap is typically 0.6 to 1.1 eV too narrow, and can close."], "values": {"electron_frohlich_coupling": 0.403, "electron_polaron_binding_meV": 15, "electron_polaron_mass_m_e": 0.2, "hole_frohlich_coupling": 0.844, "hole_polaron_binding_meV": 33, "hole_polaron_mass_m_e": 0.96, "mean_longitudinal_polar_phonon_meV": 38}, "structure": {"cell": {"a": 5.756, "c": 10.392}, "sites": [["Ag", "4a", 0, 0, 0], ["Ga", "4b", 0, 0, 0.5], ["S", "8d", 0.2893, 0.25, 0.125]], "relaxed_in": "r²SCAN", "starting_structure": "a calculated one from the Materials Project"}, "ground_state": {"method": "r²SCAN", "program": "dft", "energy_above_hull_meV_per_atom": 0, "magnetic_order": "none"}, "notes_on_the_results": {"notes": ["ε∞ is 6.25 and ε₀ is 9.03, and 1/ε∞ − 1/ε₀, as a mean over directions, is 0.0494. The longitudinal polar modes that screen most lie between 28 and 48 meV.", "Electrons, at Γ: the conductivity mass is 0.19, and α uses ⟨√m⟩² = 0.18. Summed over the polar modes, α is 0.40, and with a mean phonon of 38 meV the length √(ħ/2mω) is 23.5 Å. The polaron is bound by 15.4 meV, and its mass is 0.20.", "Holes, at Γ: the conductivity mass is 0.80, and α uses ⟨√m⟩² = 0.81. Summed over the polar modes, α is 0.84, and with a mean phonon of 38 meV the length √(ħ/2mω) is 11.1 Å. The polaron is bound by 32.5 meV, and its mass is 0.96. With the band's anisotropy, the coupling adds to the polaron's mass, to first order, as α = 1.07 would in a round band. By direction and band, the masses run from about 0.24 to 1.5 or more, so one mass stands for them only roughly.", "Each band within 0.12 eV of an edge is calculated out to 0.4 Å⁻¹ from it, and interpolated smoothly between the calculated directions. The conductivity mass is from the carriers' mean squared speed in those bands, by Boltzmann's weights. Their kT is set to two fifths of the phonons' energy, so that a parabolic band's current would be carried at that energy.", "For the coupling and the range of masses, a band is taken as a parabola in each direction, which understates α and the polaron's mass where it flattens further out. Where it doesn't reach the phonons' energy, the parabola is fitted where it comes nearest to that, and is rough. In the coupling, a split-off band counts by its Boltzmann factor at 300 K, or is left out if it's over 0.04 eV away and flat in some direction. A polaron's mass is the conductivity mass times the factor that Feynman's whole solution gives for the ellipsoid that best fits its band.", "The remaining notes are on the crystal's structure and ground state.", "The crystal's relaxation began in space group Cc with 8 atoms in the primitive cell, and ended within 0.03 Å of the higher symmetry of space group I-42d."]}, "run_times": {"this_property": ["r²SCAN DFPT Γ-point phonons, permittivity and Born charges with their ground state (8 atoms, 100 k-points, 8×8×8 k-mesh for the field's response in a reduced basis): 4.9 min on 16 vCPUs (AMD EPYC).", "r²SCAN single point with band energies (8 atoms, 60 k-points, bands at 98 k-points): 18 s on 4 vCPUs (AMD EPYC).", "Together these used 80 vCPU-minutes."]}}